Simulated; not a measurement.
{"formula": "Fe(BF4)3", "space_group": "P6_3/m", "property": "effective masses", "method": {"name": "r²SCAN+U+rVV10 without spin–orbit coupling or phonons, as the bare bands' conductivity masses, averaged over each edge's carriers at 300 K", "program": "The DFT code and BoltzTraP2 26.3.1"}, "notes": ["A carrier's mass is the harmonic mean over directions.", "The distance to the next band is the least at one k-point, among the states within 0.1 eV of the edge.", "The moments are held in their order, which a real crystal may have lost at 300 K. Another order, even of nearly the same energy, can halve or double a heavy mass.", "Values are capped at 50 mₑ. A heavier mass is only rough, and the interpolation's noise can make it far too light.", "These masses can depend strongly on the U, and with the same U two codes differed by a quarter in one of our tests. Real carriers in such a crystal may hop as small polarons, which are left out.", "The remaining notes are on the crystal's structure and ground state.", "In our tests on five chlorides and bromides, the gap in r²SCAN with a U was up to 1.5 eV too narrow. We have tested no fluoride, whose gap may be several eV too narrow.", "r²SCAN+U+rVV10 can choose the wrong magnetic order, or give one to a crystal that really has none."], "caution": "Some of these results are doubtful; see the notes after them.", "values": {"electron_mass_mₑ": "over 50", "electron_masses_by_direction_mₑ": {"in the ab plane": "over 50", "along c": "over 50"}, "electron_density_of_states_mass_mₑ": 38, "effective_density_of_conduction_states_at_300_K_per_cm3": 5.9e+21, "distance_to_the_next_conduction_band_of_its_spin_eV": 0.0, "hole_mass_mₑ": 32, "hole_masses_by_direction_mₑ": {"in the ab plane": 48, "along c": 19}, "hole_density_of_states_mass_mₑ": 13, "effective_density_of_valence_states_at_300_K_per_cm3": 1.1e+21, "distance_to_the_next_valence_band_of_its_spin_eV": 0.0}, "structure": {"cell": {"a": 9.124, "c": 4.926}, "sites": [["Fe", "2c", "1/3", "2/3", 0.25], ["B", "6h", 0.4032, 0.1061, 0.25], ["F", "6h", 0.2373, 0.0422, 0.25], ["F", "6h", 0.4631, -0.0039, 0.25], ["F", "12i", 0.2209, 0.7431, 0.5147]], "relaxed_in": "r²SCAN+U+rVV10 (U = 2.5 eV on Fe)", "starting_structure": "a calculated one from the Alexandria database"}, "ground_state": {"method": "r²SCAN+U+rVV10", "program": "dft", "energy_above_hull_meV_per_atom": 51, "magnetic_order": "antiferromagnetic"}, "notes_on_the_results": {"notes": ["Electrons: 260 mₑ in the ab plane and 2100 along c, with a harmonic mean of 370. Their density-of-states mass, with all bands and valleys, is 38.3 mₑ. Two bands of one spin meet at the edge, to within 5 meV.", "The magnetic cell is twice as large as the crystal's primitive cell. That folds the bands, so the next band can be the same one, brought from another wavevector.", "A check of the slopes at some points suggests that the interpolation makes the electrons about 8% too heavy.", "The remaining notes are on the crystal's structure and ground state.", "The crystal's relaxation moved far from the starting structure."], "on_the_method": {"known_error": "We have no test on magnets or on bands as narrow as its electrons' and holes', whose masses depend strongly on the functional and the U, and whose real carriers often hop as small polarons."}}, "run_times": {"this_property": ["r²SCAN+U+rVV10 single point with band energies, 7 runs (64 atoms, 4×4×4 k-mesh, spin-polarised): from 22 s (bands at 1 k-point) to 3.7 min (bands at 160 k-points) on 16 vCPUs (AMD EPYC), summing to 16 min.", "BoltzTraP2, band interpolation and Boltzmann transport (64 atoms, 62 bands, 41 irreducible k-points): 9 s on 4 vCPUs (AMD EPYC).", "Together these used 4.1 vCPU-hours."]}}